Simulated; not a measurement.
{"formula": "BaCu2RhF8", "space_group": "C2/m", "property": "plasma frequency and Fermi velocity", "method": {"name": "r²SCAN+U (U = 3 eV on Cu)", "program": "The DFT code and BoltzTraP2 26.3.1", "known_error": "In our tests on 28 metals, its plasma frequencies missed the measured ones by 13% in the median and were mostly too high, most of all in the magnets Fe and FeSn, at 1.7 and 2.6 times the measured."}, "notes": ["BoltzTraP2 interpolated the bands from 927 irreducible k-points. The sums over the Fermi surface are at 300 K, without spin–orbit coupling. The plasma frequency is Drude's, unscreened. All electrons are taken to have one mean free path λ, which isn't calculated. Correlations that make electrons heavier are left out.", "These figures depend on the U, and this method can leave a real Mott insulator metallic.", "These are the figures of the magnetic order that is given, and can change much with that order.", "The remaining notes are on the crystal's structure and ground state.", "r²SCAN+U can choose the wrong magnetic order, or give one to a crystal that really has none."], "caution": "The crystal's structure or ground state is in some doubt; see the notes after the results.", "structure": {"cell": {"a": 8.061, "b": 5.446, "c": 7.857, "beta": 94.02}, "sites": [["Ba", "2a", 0, 0, 0], ["Cu", "4i", 0.3289, 0, 0.6997], ["Rh", "2c", 0, 0, 0.5], ["F", "4i", 0.241, 0, 0.4694], ["F", "4i", 0.3229, 0, 0.9392], ["F", "8j", 0.0197, 0.2354, 0.6936]], "relaxed_in": "r²SCAN+U (U = 3 eV on Cu)", "starting_structure": "a calculated one from the Alexandria database"}, "values": {"plasma_frequency_eV": 0.7, "rms_fermi_velocity_1e5_m_per_s": 0.68, "resistivity_times_mean_free_path_1e-16_ohm_m2": 77.3, "lowest_plasma_frequency_eV": 0.24, "highest_plasma_frequency_eV": 0.97, "resistivity_times_mean_free_path_along_best_axis_1e-16_ohm_m2": 44.5, "resistivity_times_mean_free_path_along_worst_axis_1e-16_ohm_m2": 431, "spin_polarisation_of_current_percent": -100}, "ground_state": {"method": "r²SCAN+U", "program": "dft", "energy_above_hull_meV_per_atom": 166, "magnetic_order": "ferromagnetic", "kind_of_order_is_decided_in_this_method": false}, "notes_on_the_results": {"notes": ["The plasma frequency is 0.97 eV at 2° from a, 0.67 along b and 0.24 at 2° from the normal to the ab plane, with a root mean square of 0.70.", "The resistivity times λ is 44.5 × 10⁻¹⁶ Ω m² at 2° from the normal to the bc plane, 71.2 along b and 431 at 2° from c, with a harmonic mean of 77.3.", "The mean plasma frequency is 0.00 eV for the majority spin and 0.70 eV for the minority spin, which add in squares. In these sums the two spins have 0.00 and 0.57 states per eV and atom. With one relaxation time, the current's spin polarisation is 100%, in favour of the minority spin.", "The remaining notes are on the crystal's structure and ground state.", "The magnetic order is undecided, since the lowest states are too close to rank with confidence.", "The ground state's Fermi level lies about 0.4 eV above a gap of about 0.8 eV, with 1 electron between them for every 12 atoms, and about 0.2 eV below a gap of about 1.1 eV, with 1 hole between them for every 12 atoms.", "The crystal comes out as a metal with its U, which suits insulators: a U favours moments, and an order of charges or orbitals that would open a gap can be missed."]}, "run_times": {"this_property": ["r²SCAN+U single point with band energies, 6 runs (12 atoms, 576 k-points, spin-polarised): from 24 s (bands at 124 k-points) to 41 s (bands at 320 k-points) on 16 vCPUs, summing to 3.3 min.", "BoltzTraP2, band interpolation and Boltzmann transport, 3 runs (12 atoms, 2 bands): from 2 s (124 irreducible k-points) to 4 s (927 irreducible k-points) on 4 vCPUs (Intel Xeon), summing to 8 s.", "Together these used 54 vCPU-minutes."]}}